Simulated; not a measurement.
{"formula": "Tl2SbF5", "space_group": "Cmcm", "property": "spin–orbit splittings at the band edges", "method": {"name": "r²SCAN with spin–orbit coupling", "program": "dft", "known_error": "In our tests on 11 semiconductors with no atom heavier than tellurium, r²SCAN's split-off energies were typically 5% under the measured ones (in Carrier and Wei, arXiv:cond-mat/0403409), while its gaps are usually too narrow, and its spin splittings have had only one test against measurement (Sakano et al., arXiv:1205.3005)."}, "notes": ["The bands, and so the gap, were made self-consistent with spin–orbit coupling, with no atom moved.", "The crystal has an inversion, which with time reversal keeps every level twofold, so no band's spins are split.", "Coordinates of k are in the reciprocal axes of the conventional cell.", "The remaining notes are on the crystal's structure and ground state.", "Without spin–orbit coupling, the gap in r²SCAN+rVV10 of a halide of Tl or Pb is typically about 10% too narrow.", "With spin–orbit coupling a gap in r²SCAN+rVV10 is usually too narrow, so it needn't be nearer the real one than the gap without."], "values": {"r²SCAN_gap_without_the_coupling_eV": 3.78, "r²SCAN_gap_with_the_coupling_eV": 3.63, "valence_top_at": "Γ", "conduction_bottom_at": "zone-boundary point k = (0, 1, 0)", "valence_spin_splitting_meV": 0, "valence_spin_splitting_coefficient_α_eV_Å": 0, "conduction_spin_splitting_meV": 0, "conduction_spin_splitting_coefficient_α_eV_Å": 0}, "structure": {"cell": {"a": 6.388, "b": 13.407, "c": 6.68}, "sites": [["Tl", "4c", 0, 0.0623, 0.25], ["Tl", "4c", 0, 0.7449, 0.25], ["Sb", "4c", 0, 0.4111, 0.25], ["F", "4c", 0, 0.2639, 0.25], ["F", "16h", 0.2294, 0.38, 0.0359]], "relaxed_in": "r²SCAN+rVV10", "starting_structure": "a calculated one from the Materials Project"}, "ground_state": {"method": "r²SCAN+rVV10", "program": "dft", "energy_above_hull_meV_per_atom": 0, "magnetic_order": "none"}, "notes_on_the_results": {"notes": ["Without the coupling, neither edge is a threefold level that lies clear of the other bands, so no split-off energy is given."]}, "run_times": {"this_property": ["r²SCAN single point, 2 runs (16 atoms): 9 s (36 k-points) and 24 s (144 k-points) on 4 vCPUs (Intel Xeon).", "r²SCAN single point with band energies (16 atoms, 36 k-points, bands at 62 k-points): 13 s on 16 vCPUs (Intel Xeon).", "r²SCAN single point with band energies (16 atoms, 36 k-points, bands at 16 k-points): 13 s on 4 vCPUs (Intel Xeon).", "r²SCAN+SOC single point with band energies (16 atoms, 36 k-points, with a search for the band edges over many further k-points): 8 s on 16 vCPUs (AMD EPYC).", "Together these used 8.7 vCPU-minutes."]}}